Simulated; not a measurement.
{"formula": "ScZrAg4", "space_group": "P4/mmm", "property": "Bader charges", "method": {"name": "r²SCAN, with Bader's analysis of the density", "program": "our DFT code", "known_error": "In our tests on over 100 crystals, our DFT code's and VASP's mean charges of an element differed by 0.01 e in the median, and by about 0.3 e at most, in perchlorates, where our DFT code's match a calculation with all the electrons."}, "notes": ["A Bader charge is not an oxidation state: in a salt it's usually smaller, and in an alloy it also counts how the atoms share the space.", "Our own script averages the atoms' charges, and gives any maximum of the density on a bond between two like atoms of a non-metal or metalloid to those atoms.", "Electrons between the atoms, as in an electride, count as an atom's unless the density has a maximum there.", "The remaining notes are on the crystal's structure and ground state.", "r²SCAN can give a metal moments that are too large, or that the real one lacks, and can choose the wrong order."], "caution": "The crystal's structure or ground state is in some doubt; see the notes after the results.", "values": {"mean_charges_e": {"Sc": 1.58, "Zr": 1.5, "Ag": -0.77}, "mean_basin_volumes_Å3": {"Sc": 11.4, "Zr": 15.4, "Ag": 21.4}}, "structure": {"cell": {"a": 3.539, "c": 8.961}, "sites": [["Sc", "1a", 0, 0, 0], ["Zr", "1d", 0.5, 0.5, 0.5], ["Ag", "2g", 0, 0, 0.3269], ["Ag", "2h", 0.5, 0.5, 0.1662]], "relaxed_in": "r²SCAN", "starting_structure": "a calculated one from the Open Quantum Materials Database"}, "ground_state": {"method": "r²SCAN", "program": "our DFT code", "energy_above_hull_meV_per_atom": 16, "magnetic_order": "antiferromagnetic", "kind_of_order_is_decided_in_this_method": false}, "notes_on_the_results": {"notes": ["The remaining notes are on the crystal's structure and ground state.", "The magnetic order is undecided, since the lowest states are too close to rank with confidence."]}, "run_times": {"this_property": ["Our DFT code, r²SCAN single point with Bader charges (12 atoms, 392 k-points, spin-polarised): 52 s on 16 vCPUs (AMD EPYC)."]}}